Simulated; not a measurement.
{"title": "A matched pair for the selective deposition of HfO₂: HfCp(NMe₂)₃, with pyridine as the inhibitor, on W(110) and on SiO₂", "precursor": "HfCp(NMe₂)₃ [(cyclopentadienyl)tris(dimethylamido)hafnium]", "inhibitor": "pyridine", "co-reactant": "H₂O [water]", "series": ["Selective deposition: each precursor, after pyridine, on two surfaces. The first is bare W(110), and the second is amorphous SiO₂ with 4.1 OH per nm²", "Selective deposition: HfCp(NMe₂)₃ [(cyclopentadienyl)tris(dimethylamido)hafnium], after each inhibitor, on two surfaces. The first is bare W(110), and the second is amorphous SiO₂ with 4.1 OH per nm²"], "method": "Plane-wave PAW DFT, on periodic slabs. Learned potentials quenched any glass and proposed the poses and paths, and r²SCAN+rVV10 refined the lowest, so it gives the structures, bond lengths and charges. The other functionals' energies are single points on those structures, with hybrids only where the slab has a gap. A lower pose or path may exist, and only a few sorts of first reaction were searched. On a layer those were up to three sorts at what is left of the surface, and one attack on the inhibitor.", "known_errors": "Such calculations failed our test of whether they predict a measured selectivity. A kinetic rule, which we fixed beforehand, turned their energies into a call of growth on one surface, on the other, or with no selectivity. It was right for 22 of 50 published cases (44%), where always saying “no selectivity” is right for 25. Of the 25 selective cases it got 6 and had 3 backwards, and it called 9 of the other 25 selective. Where all the functionals agreed it was right for 19 of 38. On 24 further cases it got 11, as does that same guess. This tests the slabs, the energies and that rule together, and says nothing of any one energy's accuracy. The simpler comparisons of rates that are given here weren't tested themselves, and neither they nor the methods' agreement should be read as a forecast of whether or where a film grows. Each surface is one small, ideal patch, which is taken to stay as it is. A rate is that of the most reactive site that was found, however scarce, so a face with few such sites can seem as reactive as one with many. Steps, grain boundaries, dirt, later reactions, the precursor's decomposition in the gas and the growth of nuclei are left out, so a ratio of first steps' rates isn't a film's selectivity. This method's transition states missed our check against measurements: r²SCAN+rVV10 put 18 of 19, mostly of small molecules on silicon and metals, lower against the gas than experiments do, and was off by 0.38 eV on average (76% of their mean size, or 3.7 decades in a rate at 250 °C), and rev-vdW-DF2 by 0.30 eV (59%). A second check judged r²SCAN+rVV10's mean errors by pass marks that we fixed beforehand. Its measurements are mostly of small molecules, and its desorptions mostly of weakly bound ones, near 200 K. The 55 free-energy barriers to desorption from metals were 22% off, mostly too high, which passes, but is no better than guessing one value for all (rev-vdW-DF2 was 30% off, mostly too low, and misses). Without Au and Ag r²SCAN+rVV10's error is 32%, which would miss. The 31 on bare oxides and graphite were 18% off, which passes (rev-vdW-DF2 was 29% off, and misses). The 20 prefactors of desorption were 1.5 decades off, mostly too high, which only just passes, but is no better than guessing one value for all. The 16 free-energy barriers to a first reaction on metals were 26% off, mostly too low, which misses (rev-vdW-DF2 was 26% off, mostly too low, and misses). The 14 free-energy barriers to a layer's decomposition on metals were 51% off, mostly too high, which misses, and is no better than guessing one value for all (rev-vdW-DF2 was 50% off, and misses). The worst was four times too high, in a perfect layer that left its fragments no free site, and 3 more layers gave no value. The 10 chances that a precursor reacts at a collision were 4.2 decades off, too high in 8, which misses, and is no better than guessing one value for all (rev-vdW-DF2 was 4.0 decades off, too high in 8, and misses). About half of those references are our estimates from the dose that saturates a face, whereas the calculation is for its best site. The 12 chances that H₂ or CH₄ reacts at a collision with a metal were 1.6 decades off, too high in 12, which passes (rev-vdW-DF2 was 1.0 decades off, too high in 10, and passes). The 43 full layers' densities were 27% off, which misses. On metals the outcome was right for 42 of 43 molecules that react on heating, and 18 of 27 that leave whole, which misses. Another 5 of its slowest cases hadn't ended. No rate was checked for a precursor of Mo, Ru or Hf, on a native oxide, or for any precursor on a layer. The SiO₂ slab isn't in its lowest form. The values here count from the slab as it was prepared, unless they say otherwise.", "definitions": "Energies are electronic ones, in eV, with no zero-point term. A binding energy, a top and a reaction energy count from the surface and the molecule apart, and are negative where they lie lower. A reaction's top is its highest saddle, or what stands in for one, and its products may lie higher still. Its barrier is that top above the whole molecule's bound state, as it's given. No barrier was searched between that state and the gas or a path's start, so the desorption barrier is taken as the binding's size. A reaction's values are those of the site where its path was followed, and its product may lie lower at another. A table of the fastest reaction's rates takes each method's own fastest at each temperature. But on a layer each reaction's way in from the gas was followed too, and gives the top where it's the harder step. A layer's loss counts from the intact layer, with any co-reactant apart. It's that of one of the better-held molecules, so a weaker one may go sooner, and the last ones later. A method that has no value for it is given r²SCAN+rVV10's in the fates. Those and the uptakes are a freshly dosed layer's, before any co-reactant. A star marks what is bound to the surface, and ·H a molecule or ligand that has taken up a hydrogen.", "rates": {"about": "Rates are by transition-state theory, from each named method's energies on r²SCAN+rVV10's structures, with a value for each temperature. The spread is the range of the methods' logarithms. rev-vdW-DF2 and optB88-vdW are close kin, so their agreement shows little. Gases are ideal, with their translation, rigid rotation, symmetry number and spin. Calculated vibrations are r²SCAN+rVV10's harmonic ones, of the whole molecule and of the surface's light atoms that it engages. A small imaginary one counts as real, and any under 50 cm⁻¹ is raised to that. Estimated vibrations come from a rule of ours, which turns a gas's rigid motions into soft vibrations and is fitted to calculated ones, so their prefactors are only typical ones. On 919 calculated states, most of them outside that fit, it misses the free energy's thermal part by 12% on average (about 13-fold in a rate at 280 °C), and by far more with bulky ligands, so it's shifted to match a like calculated state where there is one. For a bulky precursor that is bonded or reacting on an insulator's layer, that shift instead comes from fits of ours to how tightly its structure is held, made on about 4,000 calculated states. With each face left out in turn, they miss those states' thermal part by 5% on average (about threefold in a rate at 250 °C). They're less sure in the most crowded states, and at a top that is no saddle. On a conductor's layer the same fits are used, and are less sure, since they were made on insulators. They're corrected there by half of their mean miss on the clean face, for that precursor or else for others. Every site is taken to cover 0.2 nm², to match the calculated one, to ignore its neighbours and to trap each molecule that strikes it while it's empty. Desorption follows from that by detailed balance. “At once” marks a constant over kT/h, about 10¹³ s⁻¹, where this theory fails and no spread is given. A reaction's rate is how fast an unreacted site is converted for good, if that were its only reaction. A product can fall back until its by-product leaves, or until a further step uses it up, which is assumed to take a second. Only the time that a site spends unreacted is counted, so a rate can exceed that step's. A layer's group that leaves as a molecule counts as lost only once it's in the gas. An H atom that splits off an arriving molecule on a metal is assumed not to return. The rate includes the wait for a molecule, so it can't exceed the collisions, and methods that all reach that limit may still differ on the barrier. Tunnelling, other conformers and a weakly bound molecule's free gliding are left out, so the spread isn't the whole error. These are single steps on an ideal face, and not rates of growth.", "celsius": [150, 250, 350], "pressures_Pa": {"precursor": 10, "inhibitor": 100, "co-reactant": 100}}, "surfaces": {"W(110)": {"is": "bare W(110)", "work_function_eV": {"r²SCAN+rVV10": 4.99}}, "SiO₂": {"is": "amorphous SiO₂ with 4.1 OH per nm²", "note": "This is one patch of 1.5 nm² of one glass, whose sites differ from each other and from other patches'. It has strained small rings, and hollows about 5 Å deep.", "slab's_band_edges_from_the_vacuum_eV": {"r²SCAN+rVV10": {"highest_filled": -8.15, "lowest_empty": -1.93}, "HSE06-D3(BJ)": {"highest_filled": -9.09, "lowest_empty": -1.75}}}}, "precursor_on_the_clean_surfaces": {"W(110)": {"cell": "1.13 nm², 64 atoms before the gas, 3×3 k-points and 510 eV", "doubts": ["Some of these results are doubtful; see the notes after them."], "whole_molecule": {"held_by": "3 bonds between its Hf and the face's W, 7 bonds between its C and the face's W and 2 bonds between its N and the face's W", "shortest_distances_Å": {"its Hf to the face's W": 2.91, "its C to the face's W": 2.22, "its N to the face's W": 2.3}, "its_most_stretched_bond": "Hf–C, by 90%", "bader_charge_of_the_bound_molecule_e": -1.34, "binding_energy_eV": {"r²SCAN+rVV10": -4.46, "rev-vdW-DF2": -3.85, "optB88-vdW": -3.6, "spread": "0.86 eV (19%)"}, "vibrations": "calculated", "desorption": {"log10_prefactor_per_second_at_250_C": 22.3, "log10_rate_constant_per_second": {"r²SCAN+rVV10": [-31.5, -21.2, -14.2], "rev-vdW-DF2": [-24.2, -15.3, -9.3], "optB88-vdW": [-21.2, -12.9, -7.2], "spread": [10.3, 8.3, 7.0]}}}, "fastest_reaction_by_r²SCAN+rVV10_at_250_C": {"equation": "HfCp(NMe₂)₃ → C₁₁H₂₂HfN₃* + H*, by C–H scission", "doubts": ["Its top is the highest structure on the lowest way through all that DFT's search calculated, and may be no true saddle.", "Some of these results are doubtful; see the notes after them."], "sort": "scission of one of its C–H bonds", "lengths_at_its_top_Å": {"C–H, parting": 1.48}, "bader_charge_of_the_gas's_atoms_at_its_end_e": -2.16, "barrier_eV": {"r²SCAN+rVV10": 0.51, "rev-vdW-DF2": 0.52, "optB88-vdW": 0.62, "spread": "0.11 eV (22%)"}, "vibrations": "calculated", "log10_prefactor_per_second_at_250_C": 12.9, "notes_on_the_results": {"doubts": ["An approximate top stands in for its transition state, so its rate is rough.", "On its path the molecule comes near its periodic image, so the values include that contact."]}}, "log10_rate_of_the_fastest_reaction_per_site_per_second": {"r²SCAN+rVV10": [4.1, 4.1, 4.0], "rev-vdW-DF2": [4.1, 4.1, 4.0], "optB88-vdW": [4.1, 4.1, 4.0], "spread": [0.0, 0.0, 0.0]}, "other_reactions": [{"equation": "HfCp(NMe₂)₃ → Hf(C₅H₅)(NMe₂)₂* + NMe₂*", "doubts": ["Some of these results are doubtful; see the notes after them."], "notes_on_the_results": {"doubts": ["On its path the molecule comes near its periodic image, so the values include that contact.", "Its reaction energy is that of a lower form of the product, to which no way was calculated."]}}, {"equation": "HfCp(NMe₂)₃ → Hf(NMe₂)₃* + C₅H₅*", "no_result": "DFT followed it, but its top, its product or its rate was unsound, so its values are left out. As calculated it wasn't clearly faster than those that are given, though it might be."}], "notes_on_the_results": {"doubts": ["The bound molecule comes within 2.2 Å of its periodic image, so its energy includes that contact.", "The bound molecule has a bond far longer than in the gas (Hf–C, by 90%), so it's only loosely called whole. Its binding, and the barriers that count from it, are those of a molecule that has already opened or partly come apart."]}}, "SiO₂": {"cell": "1.45 nm², 101 atoms before the gas, 1×1 k-points and 540 eV", "doubts": ["Some of these results are doubtful; see the notes after them."], "whole_molecule": {"held_by": "1 hydrogen bond between its N and the face's H", "shortest_distances_Å": {"its N to the face's H": 1.6}, "its_most_stretched_bond": "Hf–N, by 5%", "bader_charge_of_the_bound_molecule_e": 0.15, "binding_energy_eV": {"r²SCAN+rVV10": -1.3, "rev-vdW-DF2": -1.15, "optB88-vdW": -1.51, "HSE06-D3(BJ)": -1.37, "ωB97M-V": -1.32, "spread": "0.36 eV (28%)"}, "vibrations": "calculated", "desorption": {"log10_prefactor_per_second_at_250_C": 20.6, "log10_rate_constant_per_second": {"r²SCAN+rVV10": [6.2, 9.0, 10.9], "rev-vdW-DF2": [8.0, 10.4, 12.0], "optB88-vdW": [3.7, 6.9, 9.1], "HSE06-D3(BJ)": [5.4, 8.3, 10.3], "ωB97M-V": [6.0, 8.8, 10.7], "spread": [4.3, 3.5, 2.9]}}}, "fastest_reaction_by_r²SCAN+rVV10_at_250_C": {"equation": "O–H* + HfCp(NMe₂)₃ → O–Hf(C₅H₅)(NMe₂)₂* + HNMe₂", "sort": "exchange of its NMe₂ with the face's O–H", "lengths_at_its_top_Å": {"O–H, parting": 1.85, "H–N, forming": 1.02, "Hf–O, forming": 2.92}, "barrier_eV": "Its top lies below the bound state that is given.", "reaction_energy_with_the_by_product_in_the_gas_eV": {"r²SCAN+rVV10": -1.74, "rev-vdW-DF2": -1.66, "optB88-vdW": -1.95, "HSE06-D3(BJ)": -1.9, "ωB97M-V": -1.85, "spread": "0.29 eV (17%)"}, "desorption_barrier_of_the_by_product_eV": {"r²SCAN+rVV10": 0.58, "rev-vdW-DF2": 0.46, "optB88-vdW": 0.57, "HSE06-D3(BJ)": 0.44, "ωB97M-V": 0.62, "spread": "0.18 eV (31%)"}, "vibrations": "calculated"}, "log10_rate_of_the_fastest_reaction_per_site_per_second": {"r²SCAN+rVV10": [4.1, 4.1, 4.0], "rev-vdW-DF2": [4.1, 4.1, 4.0], "optB88-vdW": [4.1, 4.1, 4.0], "HSE06-D3(BJ)": [4.1, 4.1, 4.0], "ωB97M-V": [4.1, 4.1, 4.0], "spread": [0.0, 0.0, 0.0]}, "other_reactions": [{"equation": "O–H* + HfCp(NMe₂)₃ → O–Hf(NMe₂)₃* + CpH", "doubts": ["Some of these results are doubtful; see the notes after them."], "r²SCAN+rVV10": {"reaction_energy_with_the_by_product_in_the_gas_eV": -0.67}, "notes_on_the_results": {"doubts": ["Another proposed path, which might be lower, came to nothing in DFT."]}}], "notes_on_the_results": {"doubts": ["One of its paths starts from a minimum at about -1.8 eV in r²SCAN+rVV10, which lies below the bound molecule but wasn't counted as whole. A molecule that settles there is held more firmly, and may face higher barriers, than is given."]}}}, "inhibitor_on_the_clean_surfaces": {"W(110)": {"cell": "1.13 nm², 64 atoms before the gas, 3×3 k-points and 510 eV", "whole_molecule": {"held_by": "1 bond between its N and the face's W and 9 bonds between its C and the face's W", "shortest_distances_Å": {"its N to the face's W": 2.08, "its C to the face's W": 2.19}, "its_most_stretched_bond": "N–C, by 6%", "bader_charge_of_the_bound_molecule_e": -1.25, "binding_energy_eV": {"r²SCAN+rVV10": -3.34, "rev-vdW-DF2": -2.88, "optB88-vdW": -2.62, "spread": "0.72 eV (22%)"}, "vibrations": "calculated", "desorption": {"log10_prefactor_per_second_at_250_C": 18.5, "log10_rate_constant_per_second": {"r²SCAN+rVV10": [-21.6, -13.9, -8.7], "rev-vdW-DF2": [-16.1, -9.5, -5.0], "optB88-vdW": [-12.9, -6.9, -2.9], "spread": [8.7, 7.0, 5.8]}}}, "fastest_reaction_by_r²SCAN+rVV10_at_250_C": {"equation": "pyridine → C₅H₄N* + H*, by C–H scission", "doubts": ["Some of these results are doubtful; see the notes after them."], "sort": "scission of one of its C–H bonds", "lengths_at_its_top_Å": {"C–H, parting": 1.65}, "bader_charge_of_the_gas's_atoms_at_its_end_e": -1.91, "barrier_eV": {"r²SCAN+rVV10": 0.79, "rev-vdW-DF2": 0.72, "optB88-vdW": 0.75, "spread": "0.07 eV (9%)"}, "top_eV": {"r²SCAN+rVV10": -2.56, "rev-vdW-DF2": -2.16, "optB88-vdW": -1.87, "spread": "0.69 eV (27%)"}, "reaction_energy_eV": {"r²SCAN+rVV10": -3.61, "rev-vdW-DF2": -3.11, "optB88-vdW": -2.83, "spread": "0.78 eV (22%)"}, "vibrations": "calculated", "log10_prefactor_per_second_at_250_C": 13.5, "notes_on_the_results": {"doubts": ["By r²SCAN+rVV10 at 250 °C its H could return within a second, so its rate holds only if that H is carried off."]}}, "log10_rate_of_the_fastest_reaction_per_site_per_second": {"r²SCAN+rVV10": [5.2, 5.4, 5.4], "rev-vdW-DF2": [5.4, 5.4, 5.4], "optB88-vdW": [5.3, 5.4, 5.4], "spread": [0.2, 0.0, 0.0]}}, "SiO₂": {"cell": "1.45 nm², 101 atoms before the gas, 1×1 k-points and 540 eV", "whole_molecule": {"held_by": "1 hydrogen bond between its N and the face's H", "shortest_distances_Å": {"its N to the face's H": 1.55}, "bader_charge_of_the_bound_molecule_e": 0.1, "binding_energy_eV": {"r²SCAN+rVV10": -1.17, "rev-vdW-DF2": -1.15, "optB88-vdW": -1.32, "HSE06-D3(BJ)": -1.28, "ωB97M-V": -1.12, "spread": "0.20 eV (17%)"}, "vibrations": "calculated", "desorption": {"log10_prefactor_per_second_at_250_C": 16.7, "log10_rate_constant_per_second": {"r²SCAN+rVV10": [3.8, 6.3, 7.9], "rev-vdW-DF2": [4.1, 6.5, 8.1], "optB88-vdW": [2.1, 4.9, 6.8], "HSE06-D3(BJ)": [2.5, 5.3, 7.1], "ωB97M-V": [4.4, 6.7, 8.3], "spread": [2.3, 1.8, 1.5]}}}, "reactions": "None was found, of the sorts that are searched."}}, "inhibitor_layers": {"W(110)": {"form": "a layer of C₅H₄N from pyridine, held by N–W and C–W bonds (pyridine → C₅H₄N* + ½ H₂)", "molecules_in_the_cell": 7, "molecules_per_nm2": 4.7, "height_Å": 5.1, "bonds_to_the_face": {"N–W": {"for_each_molecule": 1.6, "mean_Å": 2.21}, "C–W": {"for_each_molecule": 2.1, "mean_Å": 2.31}}, "share_of_the_face_hidden_from_above": 0.95, "widest_opening_from_above_Å": 1.1, "widest_opening_with_one_missing_Å": 2.1, "energy_of_adding_the_first_eV": {"r²SCAN+rVV10": -2.52, "rev-vdW-DF2": -2.24, "optB88-vdW": -2.05, "spread": "0.47 eV (19%)"}, "loss_by_H₂O": {"equation": "C₅H₄N* + H₂O → pyridine + OH*", "doubts": ["Some of these results are doubtful; see the notes after them."], "reaction_energy_with_the_by_product_in_the_gas_eV": {"r²SCAN+rVV10": 0.37, "rev-vdW-DF2": 0.43, "optB88-vdW": 0.53, "spread": "0.16 eV (43%)"}, "vibrations": "calculated", "notes_on_the_results": {"doubts": ["Its path passes through a minimum at -1.53 eV in r²SCAN+rVV10, and its rate includes the wait there, with another state's vibrations standing in for that minimum's.", "The layer is crowded, in that its weakest molecule gains 1.6 eV less than a lone one in r²SCAN+rVV10. Any one molecule's loss can relieve that, so a fast loss may only thin the layer."]}}}, "SiO₂": {"form": "a layer of whole pyridine molecules (pyridine → pyridine*)", "doubts": ["Some of these results are doubtful; see the notes after them."], "molecules_in_the_cell": 3, "molecules_per_nm2": 2.1, "height_Å": 2.8, "hydrogen_bonds": {"the face's O–H to its N": {"for_each_molecule": 1.0, "mean_Å": 1.63}}, "share_of_the_face_hidden_from_above": 0.55, "widest_opening_from_above_Å": 5.6, "widest_opening_with_one_missing_Å": 5.7, "face's_protons_left_in_the_cell": {"O–H": 6}, "energy_of_adding_the_first_eV": {"r²SCAN+rVV10": -1.17, "rev-vdW-DF2": -1.15, "optB88-vdW": -1.32, "HSE06-D3(BJ)": -1.28, "ωB97M-V": -1.12, "spread": "0.20 eV (17%)"}, "notes_on_the_results": {"doubts": ["By r²SCAN+rVV10 this form wouldn't be taken up in 100 s at 100 Pa and then stay for a second, between 100 and 300 °C, so the layer may not form.", "The layer that we call full hides 55% of the face, not counting the face's own groups, and has an opening 5.6 Å wide. One more molecule can be added, and only our criterion on its energy stops the layer there."]}}}, "precursor_on_a_full_layer": {"W(110)": {"cell": "1.48 nm², with 154 atoms in the slab and its layer, 2×2 k-points and a cutoff of 510 eV", "not_searched": ["The clean face's reaction HfCp(NMe₂)₃ → Hf(NMe₂)₃* + C₅H₅* wasn't searched here."], "whole_molecule": {"held_by": "no bond or hydrogen bond, going by distances", "shortest_distances_Å": {"its C to an inhibitor's H": 2.51}, "height_of_its_Hf_above_the_undisturbed_layer's_highest_heavy_atom_Å": 3.7, "bader_charge_of_the_bound_molecule_e": 0.0, "binding_energy_eV": {"r²SCAN+rVV10": -0.71, "rev-vdW-DF2": -0.6, "optB88-vdW": -0.87, "spread": "0.27 eV (38%)"}, "vibrations": "estimated", "desorption": {"log10_rate_constant_per_second": {"r²SCAN+rVV10": [12.0, "at once", "at once"], "rev-vdW-DF2": ["at once", "at once", "at once"], "optB88-vdW": [10.0, 11.8, 12.9]}}}, "fastest_reaction_by_r²SCAN+rVV10_at_250_C": {"equation": "HfCp(NMe₂)₃ → C₁₁H₂₂HfN₃* + H*, by C–H scission", "doubts": ["Some of these results are doubtful; see the notes after them."], "sort": "scission of one of its C–H bonds", "lengths_at_its_top_Å": {"C–H, parting": 1.77}, "barrier_eV": {"r²SCAN+rVV10": 2.93, "rev-vdW-DF2": 3.05, "optB88-vdW": 3.2, "spread": "0.27 eV (9%)"}, "top_eV": {"r²SCAN+rVV10": 2.22, "rev-vdW-DF2": 2.45, "optB88-vdW": 2.33, "spread": "0.23 eV (10%)"}, "reaction_energy_eV": {"r²SCAN+rVV10": 0.7, "rev-vdW-DF2": 0.94, "optB88-vdW": 0.79, "spread": "0.24 eV (34%)"}, "vibrations": "estimated", "log10_prefactor_per_second_at_250_C": 10.7, "notes_on_the_results": {"doubts": ["Its product has a HfC₁₁H₂₂N₃ with no bond to the face or the layer. Whether that would stay wasn't calculated."]}}, "log10_rate_of_the_fastest_reaction_per_site_per_second": {"r²SCAN+rVV10": [-29.5, -24.7, -21.5], "rev-vdW-DF2": [-32.3, -27.0, -23.4], "optB88-vdW": [-30.8, -25.8, -22.4], "spread": [2.8, 2.3, 1.9]}}, "SiO₂": "It wasn't calculated, since this layer isn't shown to stay at any of these temperatures, by any of the methods."}, "precursor_on_a_layer_with_one_molecule_missing": {"W(110)": {"cell": "1.48 nm², with 144 atoms in the slab and its layer, 2×2 k-points and a cutoff of 510 eV", "doubts": ["Some of these results are doubtful; see the notes after them."], "not_searched": ["The clean face's reaction HfCp(NMe₂)₃ → Hf(NMe₂)₃* + C₅H₅* wasn't searched here."], "whole_molecule": {"held_by": "no bond or hydrogen bond, going by distances", "shortest_distances_Å": {"its H to an inhibitor's H": 2.23}, "height_of_its_Hf_above_the_undisturbed_layer's_highest_heavy_atom_Å": 2.9, "bader_charge_of_the_bound_molecule_e": -0.01, "binding_energy_eV": {"r²SCAN+rVV10": -0.86, "rev-vdW-DF2": -0.73, "optB88-vdW": -1.03, "spread": "0.30 eV (35%)"}, "vibrations": "estimated", "desorption": {"log10_prefactor_per_second_at_250_C": 19.1, "log10_rate_constant_per_second": {"r²SCAN+rVV10": [10.2, 11.9, 13.0], "rev-vdW-DF2": [11.8, "at once", "at once"], "optB88-vdW": [8.1, 10.2, 11.6], "spread": [3.7, null, null]}}}, "fastest_reaction_by_r²SCAN+rVV10_at_250_C": {"equation": "HfCp(NMe₂)₃ → C₁₁H₂₂HfN₃* + H*, by C–H scission", "doubts": ["Some of these results are doubtful; see the notes after them."], "sort": "scission of one of its C–H bonds", "lengths_at_its_top_Å": {"C–H, parting": 1.67}, "barrier_eV": {"r²SCAN+rVV10": 1.27, "rev-vdW-DF2": 1.37, "optB88-vdW": 1.41, "spread": "0.14 eV (11%)"}, "top_eV": {"r²SCAN+rVV10": 0.41, "rev-vdW-DF2": 0.65, "optB88-vdW": 0.38, "spread": "0.27 eV (66%)"}, "reaction_energy_eV": {"r²SCAN+rVV10": -0.26, "rev-vdW-DF2": -0.04, "optB88-vdW": -0.32, "spread": "0.28 eV (108%)"}, "vibrations": "estimated", "log10_prefactor_per_second_at_250_C": 10.9, "notes_on_the_results": {"doubts": ["By r²SCAN+rVV10 at 250 °C its H could return within a second, so its rate holds only if that H is carried off.", "Its product has a HfC₁₁H₂₂N₃ with no bond to the face or the layer. Whether that would stay wasn't calculated.", "The search took the layer to a lower form. Relaxed alone in r²SCAN+rVV10, it lies 0.17 eV lower for the reaction's top and 0.17 eV lower for the products on the surface, and those energies count from it. No barrier to the layer's change was calculated."]}}, "log10_rate_of_the_fastest_reaction_per_site_per_second": {"r²SCAN+rVV10": [-7.7, -7.1, -6.6], "rev-vdW-DF2": [-10.6, -9.4, -8.6], "optB88-vdW": [-7.4, -6.8, -6.4], "spread": [3.2, 2.6, 2.2]}, "notes_on_the_results": {"doubts": ["The search took the layer to a lower form. Relaxed alone in r²SCAN+rVV10, it lies 0.28 eV lower for the bound precursor, and that energy counts from it. No barrier to the layer's change was calculated."]}}, "SiO₂": "It wasn't calculated, since this layer isn't shown to stay at any of these temperatures, by any of the methods."}, "comparison": {"about": "These are calculated steps on ideal slabs, and no forecast of whether or where a film grows, even where the methods agree. A rule that we built on such steps called 22 of 50 published cases of selective deposition rightly (44%), where always saying “no selectivity” gets 25. What follows comes from the same states as the rates above. The precursor's uptake is how often an empty site gains it for at least a second. Where the bound molecule stays that long, every collision is assumed to count, less any that a calculated saddle before that state turns back. Otherwise it's the collisions times the chance of its likeliest reaction that leaves its central atom there. It has a range where a product can fall back or carry that atom off, or where the whole molecule, if it ignored its neighbours, would fill most sites but leaves within a second, as the further step that uses that state up takes a second or no time. Where r²SCAN+rVV10 has a by-product leave within that second, its calculated exit is the further step, and gives no range. By our own criterion the inhibitor stays where a lone molecule takes the layer's form within 100 s at 100 Pa, and then can't return to the gas within a second. A form that loses an H to a metal, or an acidic one to a bare metallic nitride's N or a metal's adsorbed O (whose hop to the metal is assumed), stays instead unless it's over 0.2 eV uphill in free energy, with that H adsorbed or gone as H₂ at 0.1 Pa, and always where we lack the H's energy. The layer is then taken to be complete, unless heat removes one of its molecules, or takes one over the top of a scission on a metal (other than a β hydrogen's), within a second, which may only thin it, and the precursor then has no rate. Nor has it where a form that wouldn't last crosses such a top, or loses one of two fragments other than H, sooner than it returns to the gas. Otherwise, where no form stays the surface is taken to be clean, though a few molecules may still break there, and where only another form does, whose layer wasn't calculated, the precursor has no rate. A layer is full by our own cut-off on what a further molecule gains, and a missing molecule's site is as it was before the inhibitor came. Further bonds, cross-links and reactions of a molecule's leftover ligands are left out, and only a few sorts of loss were searched. A form that has given off a by-product is assumed not to return, though on a hydroxylated oxide it might, by taking a neighbouring OH's proton.", "the_inhibitor's_fate": {"W(110)": {"note": "These leave out its decomposition, which has no calculated rate.", "r²SCAN+rVV10": ["stays unless it decomposes", "stays unless it decomposes", "stays unless it decomposes"], "rev-vdW-DF2": ["stays unless it decomposes", "stays unless it decomposes", "stays unless it decomposes"], "optB88-vdW": ["stays unless it decomposes", "stays unless it decomposes", "stays unless it decomposes"]}, "SiO₂": {"r²SCAN+rVV10": ["doesn't stay", "doesn't stay", "doesn't stay"], "rev-vdW-DF2": ["doesn't stay", "doesn't stay", "doesn't stay"], "optB88-vdW": ["doesn't stay", "doesn't stay", "doesn't stay"], "HSE06-D3(BJ)": ["doesn't stay", "doesn't stay", "doesn't stay"], "ωB97M-V": ["doesn't stay", "doesn't stay", "doesn't stay"]}}, "log10_of_the_precursor's_uptake_on_W(110)_over_that_on_SiO₂": {"without the inhibitor": {"r²SCAN+rVV10": [0.0, 0.0, 0.0], "rev-vdW-DF2": [0.0, 0.0, 0.0], "optB88-vdW": [0.0, 0.0, 0.0], "spread": [0.0, 0.0, 0.0]}}, "at_250_C": {"the inhibitor": "By r²SCAN+rVV10, on W(110) the inhibitor stays unless it decomposes, and on SiO₂ it doesn't stay. On W(110) H₂O removes a better-held molecule of the layer in about 10^1 s (C₅H₄N* + H₂O → pyridine + OH*, +0.4 eV), which may only thin it, as it's crowded. What that leaves can differ from the calculated gap. On W(110) no rate is given for the layer's loss by heat.", "without the inhibitor": "By r²SCAN+rVV10, on W(110) the precursor binds by 4.5 eV and stays, and is assumed to be taken up at every collision, which is an upper limit, as any barrier on its way in is left out. On W(110) its bound state already has a bond far longer than in the gas, and so is partly reacted. On SiO₂ the precursor is taken up by reacting (O–H* + HfCp(NMe₂)₃ → O–Hf(C₅H₅)(NMe₂)₂* + HNMe₂), at about 10^4 s⁻¹. Its calculated uptake is within tenfold on the two by all 3 methods. It's over 1 s⁻¹ on both by all 3 methods."}}, "run_times": {"about": "Measured hours of all the calculations that this pair draws on, most of which other records share. A card is a GPU.", "programs": ["dft", "dft", "PET-MAD-S 1.6.0", "dft-python", "simple-dftd3 1.7"], "r²SCAN+rVV10": {"core_hours": 1400.79, "card_hours": 0.39}, "rev-vdW-DF2": {"core_hours": 154.66}, "optB88-vdW": {"core_hours": 156.18}, "HSE06-D3(BJ)": {"core_hours": 2.58, "card_hours": 0.11}, "ωB97M-V": {"core_hours": 16.63, "card_hours": 0.24}, "searches, and other runs": {"core_hours": 427.3, "card_hours": 0.2}}}